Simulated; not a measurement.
{"formula": "Rb4MnF6", "space_group": "R-3c", "property": "electric field gradients and quadrupole couplings", "method": {"name": "r²SCAN+U (U = 1.7 eV on Mn)", "program": "dft", "known_error": "In our tests on 74 crystals, none a known magnet or with a U, 83 quadrupole couplings lay typically 10% from the measured ones, but small ones can be far off, and in four salts with nearly degenerate d orbitals Fe's Mössbauer splittings were mostly 1.6 to 3 times too large."}, "notes": ["The gradients are for atoms at rest. Vzz is the tensor's principal value of largest size. A coupling is the size of eQVzz/h, for the isotope's tabulated quadrupole moment Q (Stone, IAEA, INDC(NDS)-0833, 2021). A site's number counts its element's sites in the structure's order.", "The gradients are those of the magnetic state, whose order, uneven filling of the orbitals or slight distortion can give a site a gradient or an asymmetry that the structure's symmetry forbids. Where it makes a site's atoms differ, the largest is given. An NQR line leaves out the hyperfine field of that order, which would split it.", "The remaining notes are on the crystal's structure and ground state.", "In our tests on five chlorides and bromides, the gap in r²SCAN with a U was up to 1.5 eV too narrow. We have tested no fluoride, whose gap may be several eV too narrow.", "r²SCAN+U can choose the wrong magnetic order, or give one to a crystal that really has none."], "caution": "The crystal's structure or ground state is in some doubt; see the notes after the results.", "values": {"sites": {"Rb1": {"Vzz_1e21_V_per_m2": -12.2, "asymmetry": 0.0, "isotope": "87Rb", "quadrupole_coupling_size_MHz": 39.5, "highest_NQR_line_MHz": 19.7}, "Rb2": {"Vzz_1e21_V_per_m2": -5.43, "asymmetry": 0.12, "isotope": "87Rb", "quadrupole_coupling_size_MHz": 17.5, "highest_NQR_line_MHz": 8.78}, "Mn": {"Vzz_1e21_V_per_m2": 0.079, "asymmetry": 0.0, "Vzz_axis": "along c", "isotope": "55Mn", "quadrupole_coupling_size_MHz": 0.63, "highest_NQR_line_MHz": 0.189}, "F": {"Vzz_1e21_V_per_m2": 3.54, "asymmetry": 0.2}}}, "structure": {"cell": {"a": 10.542, "c": 13.329}, "sites": [["Rb", "6a", 0, 0, 0.25], ["Rb", "18e", 0.3645, 0, 0.25], ["Mn", "6b", 0, 0, 0], ["F", "36f", 0.0214, 0.1752, 0.4067]], "relaxed_in": "r²SCAN+U (U = 1.7 eV on Mn)", "starting_structure": "a calculated one from the Alexandria database"}, "ground_state": {"method": "r²SCAN+U", "program": "dft", "energy_above_hull_meV_per_atom": 16, "magnetic_order": "ferromagnetic", "kind_of_order_is_decided_in_this_method": false}, "notes_on_the_results": {"notes": ["By Löwdin's projections, Mn's d orbitals hold 5.21 electrons, and dxy + dx²−y² − (dxz + dyz)/2 − dz² is 0.00, with z along the axis of Vzz. These counts move charge from anions to cations, so they compare only between sites with like neighbours, and to about 0.03 electron. A positive imbalance makes Vzz more positive, but uneven p orbitals, which aren't counted, often outweigh it.", "The remaining notes are on the crystal's structure and ground state.", "The magnetic order is undecided, since the lowest states are too close to rank with confidence.", "The gap depends on the order: in r²SCAN+U and on the same k-points, another state, with opposed spins and no net moment, has a gap that is 0.10 eV wider."]}, "run_times": {"this_property": ["r²SCAN+U single point with electric field gradients (22 atoms, 108 k-points, spin-polarised): 11 s on 16 vCPUs (AMD EPYC).", "r²SCAN+U single point (22 atoms, 108 k-points, spin-polarised): 17 s on 16 vCPUs (AMD EPYC).", "Together these used 7.5 vCPU-minutes."]}}